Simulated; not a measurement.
{"formula": "Cu2InAlTe4", "space_group": "I-4", "property": "point defect", "of": {"defect": "Sn on In's site"}, "method": {"name": "DD-RSH-CAM supercell at one k-point, with the atoms held where r²SCAN+rVV10 left them after a search in PBEsol, and corrected for its size", "program": "VASP 6.6.1, with our DFT code for the band gap and the permittivities, and pydefect 0.10.1 for the correction", "known_error": "Seventeen donors' levels were 0.19 eV from measured ones on average, but the six deeper than 0.1 eV were 0.4 off and the worst 1.7."}, "notes": ["Charges from +1 to −1 were calculated, in a supercell of 48 atoms whose images lie 11.4 Å apart. There, at one mean-value k-point, away from Γ, VASP relaxed nine defect structures with PBEsol, and then, with r²SCAN+rVV10, the best at each charge that the defect held. A relaxation stops, often at its first step in the second functional, once it is predicted to gain under 4 meV more in the first or 8 meV in the second, and that gain is counted. One that runs out of steps may have up to 50 meV left. The size correction (after Kumagai and Oba) uses a static permittivity of 11.6 to 11.9 by axis.", "Only the nearest neighbours are listed, so longer bonds may be left out.", "The remaining notes are on the crystal's structure and ground state.", "r²SCAN+rVV10 puts Cu's and Ag's filled d levels too high, so such a compound's gap is typically 0.6 to 1.1 eV too narrow, and can close.", "With spin–orbit coupling a gap in r²SCAN+rVV10 is usually too narrow, so it needn't be nearer the real one than the gap without."], "caution": "Some of these results are doubtful; see the notes after them.", "values": {"host_band_gap_eV": 1.91, "stable_charges": [1, 0, -1], "transition_levels": [{"charges": "+1/0", "above_valence_band_eV": 1.01, "below_conduction_band_eV": 0.9}, {"charges": "0/-1", "above_valence_band_eV": 1.37, "below_conduction_band_eV": 0.54}]}, "structure": {"cell": {"a": 6.106, "c": 12.182}, "sites": [["Cu", "2a", 0, 0, 0], ["Cu", "2c", 0, 0.5, 0.25], ["In", "2b", 0, 0, 0.5], ["Al", "2d", 0, 0.5, 0.75], ["Te", "8g", 0.2286, 0.2372, 0.1303]], "relaxed_in": "r²SCAN+rVV10", "starting_structure": "a calculated one, made by putting other elements into a structure from the Materials Project or the Crystallography Open Database and relaxing it with the learned potential PET-OMat"}, "ground_state": {"method": "r²SCAN+rVV10", "program": "our DFT code", "energy_above_hull_meV_per_atom": 2, "magnetic_order": "none"}, "notes_on_the_results": {"notes": ["VASP then ran DD-RSH-CAM on three of the defect's structures and on the perfect cell, with the atoms held. Those are the states that were stable in r²SCAN or might become so, and the hybrid hasn't tested any other charge. The valence-band top is the perfect cell's highest level, moved by r²SCAN's step from its k-point to the true top, and the gap of 1.9 eV is DD-RSH-CAM's by our DFT code. These values leave out spin–orbit coupling, which narrows the ground state's gap by 0.18 eV. DD-RSH-CAM's share of exact exchange falls from 100% at short range to 10% at long range, which is the inverse of the crystal's electronic permittivity, and is half way between at 0.4 Å. In our tests DD-RSH-CAM gives Cu₂O its measured gap, but makes those of CuCl, CuBr and CuI 0.5 to 0.8 eV too wide.", "As the Fermi level rises through the gap, the defect's charge goes from +1 to 0, then −1. (+1/0) lies 1.01 eV above the valence-band top and 0.90 eV below the conduction-band bottom. (0/−1) lies 1.37 eV above the valence-band top and 0.54 eV below the conduction-band bottom.", "Counting from the valence-band top, the study from r²SCAN+rVV10's energies, in HSE06's gap of 1.5 eV, has (+1/0) at 0.80 eV; (0/−1) at 1.17 eV. That puts (+1/0) 0.75 eV and (0/−1) 0.38 eV below HSE06's conduction-band bottom.", "At a charge of +1, it has 4 Te at 2.81 Å, where In had 4 Te at 2.80 Å. At a charge of 0, with one unpaired electron and 82% of the atoms' spin on one Sn and four Te, it has 4 Te at 2.90 Å, where In had 4 Te at 2.80 Å. At a charge of −1, it has 4 Te at 3.01 Å, where In had 4 Te at 2.80 Å, and lies 0.3 Å off the site.", "Not every starting structure settled in the search for a distortion that traps an electron at a charge of +1, so a lower state at a charge of 0 may have been missed."]}, "run_times": {"this_property": ["Our DFT code, r²SCAN DFPT permittivity and Born charges with their ground state (8 atoms, 5×5×5 k-mesh, 7×7×7 k-mesh for the density and further k-points of its own for the field's response): 54 s on 16 vCPUs (AMD EPYC).", "Our DFT code, RPA@r²SCAN dielectric matrix at one q-point with its ground state (8 atoms, 4 k-points, 947 empty bands, 150 eV screening cutoff): 22 s on 16 vCPUs (AMD EPYC).", "Our DFT code, DD-RSH-CAM single point (8 atoms, 75 k-points): 74 s on 16 vCPUs (AMD EPYC).", "Our DFT code, DD-RSH-CAM's screened stand-in single point with band energies (8 atoms, 75 k-points, bands at 2 k-points): 1.7 min on 16 vCPUs (AMD EPYC).", "Our DFT code, r²SCAN single point, 2 runs (8 atoms): 8 s (4×4×4 k-mesh) and 15 s (200 k-points) on 4 vCPUs (AMD EPYC).", "Our DFT code, r²SCAN single point with band energies, 3 runs (8 atoms): from 12 s (4×4×4 k-mesh, bands at 23 k-points) to 22 s (4×4×4 k-mesh, bands at 62 k-points) on 4 vCPUs (AMD EPYC), summing to 46 s.", "Our DFT code, HSE06 single point with band energies (8 atoms, 75 k-points, bands at 2 k-points): 67 s on 16 vCPUs (AMD EPYC).", "Our DFT code, r²SCAN DFPT Γ-point phonons, permittivity and Born charges with their ground state (8 atoms, 5×5×5 k-mesh, 7×7×7 k-mesh for the density and further k-points of its own for the field's response): 89 s on 16 vCPUs (AMD EPYC).", "pydefect, finite-size charge corrections, 13 runs: 2 to 3 s each on 4 vCPUs, summing to 29 s.", "Its runs, timed or not, include those on the perfect crystal, and the semilocal search for the defect's structures."]}}